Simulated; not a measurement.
{"material": "HfNi₂Si₂ on AlP(001)", "family": "metallic compounds on III–V and II–VI semiconductors", "design": {"semiconductor": "AlP", "face": "(001)", "contact": "HfNi2Si2"}, "name": "HfNi₂Si₂ on AlP(001)", "semiconductor": "AlP", "semiconductor_face": "(001)", "contact": "HfNi2Si2", "contact_structure": "relaxed from COD 1539240", "contact_space_group": "I4/mmm", "spin": "none, so any magnetic order is left out", "terminating_element": null, "segregated_element": null, "method": "Periodic cells of alternating semiconductor and contact, each with two interfaces and its own orientation of the contact, which takes the strain. The learned potential PET-MAD chose each cell's endings and arrangement. Our DFT code then relaxed all but the semiconductor's middle in r²SCAN (PAW, 480 eV). A barrier joins r²SCAN's Fermi level to the bulk's HSE06 band edges through the electrostatic potential in that middle, with spin–orbit coupling in the valence edge. It and the interface energy are means of the cell's two interfaces. The interface energy is against the bulk semiconductor and the strained contact, whose strain energy is the learned potential's, at the chemical potentials given, which are in the middle of any range that is left free, and against the pure element for any added atoms. That with no reservoir has each cell at the potentials that favour it least, of those that the two crystals allow. A relaxation has settled once its forces are under 0.12 eV/Å and the next step promises under 0.03 eV, or once they are under 0.35 eV/Å and two steps have gained under 0.03 eV.", "check_against_measurements": {"summary": "This method failed its comparison with measurements on such contacts. Against 47 published barriers of cleanly laid contacts on III–V crystals, nearly all pure metals and two on an antimony-covered face, it was 0.30 eV off (root mean square), and 0.19 eV too low on average. The difference between two contacts on one crystal was 0.22 eV off, which is worse than the 0.17 eV of predicting none, though the difference between two semiconductors under one metal did beat that. These compounds, the ordered alloys and interface energies are unchecked. So these values are this method's, and aren't known to be a real contact's.", "properties": {}}, "notes": ["every interface is clean and at 0 K; the search lets the outer 3 to 4 Å of each crystal mix, which for a reactive metal can take up most or all of the contact, as that may be only 11 Å thick", "the search is short and can miss the lowest arrangement, and the barriers have no image lowering or band bending", "the k-mesh is shifted to leave out the zone's centre, so states at a band's very edge aren't sampled; a negative barrier means that the Fermi level lies in the band, and its size is rough", "VASP supplied the band edges' small steps from the k-mesh to the true extrema, and the spin–orbit shift"], "caution": "Some of these results are doubtful; see the notes after them.", "electron_barrier_eV": 0.65, "hole_barrier_eV": 1.61, "hse06_band_gap_eV": 2.26, "interface_energy_J_per_m2": 1.05, "interface_energy_with_no_reservoir_J_per_m2": 2.21, "values_are": "means over the cells", "cells_without_a_result": 0, "barrier_standard_error_eV": 0.17, "barrier_standard_error_is": "from these cells' scatter", "chemical_potentials_against_the_elements_eV": {"Al": -0.75, "P": -0.75, "Hf": -1.29, "Ni": -0.65, "Si": -0.65}, "cells": [{"contact_face": "(112)", "contact_strains_percent": [3.9, -0.2], "area_angstrom2": 59.9, "formula": "Al32Hf12Ni24P36Si20", "electron_barrier_eV": 0.44, "hole_barrier_eV": 1.82, "interface_energy_J_per_m2": 1.08, "k_mesh": [4, 4, 1], "largest_force_eV_per_angstrom": 0.043, "relaxation_settled": true, "thickest_mixed_layer_angstrom": 0.0, "contact_atoms": 56, "contact_atoms_over_3.6_angstrom_from_the_semiconductors": 32, "structure_from_the_learned_potential": {"lattice_angstrom": [[7.738, 0.0, 0.0], [0.0, 7.738, 0.0], [-1.207, 2.642, 35.804]], "species": ["Si", "Si", "Ni", "Ni", "Ni", "Ni", "Hf", "Hf", "Si", "Si", "Si", "Si", "Hf", "Hf", "Ni", "Ni", "Ni", "Ni", "P", "P", "P", "P", "Al", "Al", "Al", "Al", "P", "P", "P", "P", "Al", "Al", "Al", "Al", "P", "P", "P", "P", "Al", "Al", "Al", "Al", "P", "P", "P", "P", "Al", "Al", "Al", "Al", "P", "P", "P", "P", "Al", "Al", "Al", "Al", "P", "P", "P", "P", "Al", "Al", "Al", "Al", "P", "P", "P", "P", "Al", "Al", "Al", "Al", "P", "P", "P", "P", "Al", "Al", "Al", "Al", "P", "P", "P", "P", "Ni", "Ni", "Ni", "Ni", "Hf", "Hf", "Si", "Si", "Si", "Si", "Hf", "Hf", "Ni", "Ni", "Ni", "Ni", "Si", "Si", "Si", "Si", "Hf", "Hf", "Ni", "Ni", "Ni", "Ni", "Si", "Si", "Si", "Si", "Hf", "Hf", "Ni", "Ni", "Ni", "Ni", "Si", "Si"], "cartesian_positions_angstrom": [[1.474, 3.379, -14.418], [5.343, 7.248, -14.418], [3.17, 6.993, -13.758], [7.039, 3.124, -13.758], [5.095, 5.073, -13.755], [1.226, 1.204, -13.755], [0.24, 6.014, -13.782], [4.11, 2.145, -13.782], [6.754, 0.941, -13.254], [2.884, 4.81, -13.254], [6.34, 4.341, -11.999], [2.47, 0.472, -12.0], [1.223, 3.139, -11.742], [5.092, 7.009, -11.742], [0.247, 0.119, -11.544], [4.117, 3.988, -11.544], [6.012, 2.141, -11.416], [2.142, 6.01, -11.416], [3.809, 1.949, -10.672], [7.678, 5.818, -10.672], [3.899, 5.583, -10.018], [0.03, 1.714, -10.018], [5.737, 1.939, -8.907], [1.868, 5.808, -8.906], [5.921, 5.814, -8.868], [2.052, 1.945, -8.868], [1.947, 7.732, -7.54], [5.815, 3.863, -7.54], [5.793, 0.014, -7.522], [1.925, 3.883, -7.521], [3.875, 3.888, -6.154], [3.867, -0.018, -6.141], [-0.003, 3.851, -6.141], [0.005, 0.019, -6.155], [3.869, 5.804, -4.788], [3.869, 1.935, -4.788], [0.0, 5.804, -4.788], [0.0, 1.935, -4.788], [5.804, 1.935, -3.42], [5.804, 5.804, -3.42], [1.935, 1.935, -3.42], [1.935, 5.804, -3.42], [5.804, 3.869, -2.052], [5.804, 0.0, -2.052], [1.935, 3.869, -2.052], [1.935, 0.0, -2.052], [0.0, 0.0, -0.684], [0.0, 3.869, -0.684], [3.869, 0.0, -0.684], [3.869, 3.869, -0.684], [0.0, 1.935, 0.684], [0.0, 5.804, 0.684], [3.869, 1.935, 0.684], [3.869, 5.804, 0.684], [1.935, 5.804, 2.052], [1.935, 1.935, 2.052], [5.804, 5.804, 2.052], [5.804, 1.935, 2.052], [1.935, 0.0, 3.42], [1.935, 3.869, 3.42], [5.804, 0.0, 3.42], [5.804, 3.869, 3.42], [3.869, 3.869, 4.788], [3.869, 0.0, 4.788], [7.738, 3.869, 4.788], [7.738, 0.0, 4.788], [3.873, 5.802, 6.148], [3.863, 1.936, 6.189], [7.732, 5.805, 6.188], [7.742, 1.933, 6.146], [1.961, 5.806, 7.515], [5.832, 1.937, 7.514], [1.904, 1.93, 7.536], [5.775, 5.799, 7.536], [1.924, 3.881, 8.896], [5.792, 0.012, 8.896], [5.812, 3.856, 8.917], [1.944, 7.726, 8.918], [7.73, 7.619, 10.242], [3.86, 3.75, 10.243], [7.737, 3.945, 10.28], [3.868, 0.076, 10.281], [0.226, 1.908, 11.39], [4.096, 5.777, 11.39], [3.859, 1.991, 12.05], [-0.009, 5.86, 12.05], [7.543, 3.659, 12.791], [3.674, 7.529, 12.791], [5.69, 5.553, 12.916], [1.82, 1.684, 12.916], [2.677, 4.572, 13.116], [6.547, 0.702, 13.116], [5.342, 3.326, 13.373], [1.473, 7.195, 13.374], [4.873, 6.783, 14.631], [1.004, 2.914, 14.631], [3.666, 1.688, 15.158], [7.535, 5.557, 15.158], [4.612, 4.572, 15.131], [0.743, 0.704, 15.131], [6.561, 2.63, 15.135], [2.692, 6.499, 15.135], [2.436, 4.324, 15.796], [6.305, 0.455, 15.796], [5.929, 3.946, 16.875], [2.06, 0.077, 16.875], [0.817, 2.71, 17.459], [4.686, 6.579, 17.459], [5.665, 1.781, 17.473], [1.796, 5.65, 17.473], [3.767, 3.686, 17.467], [7.636, 7.555, 17.467], [7.354, 5.373, 17.988], [3.484, 1.504, 17.988], [3.085, 4.973, 19.192], [6.954, 1.104, 19.192], [5.748, 3.77, 19.719], [1.878, 7.64, 19.719], [2.81, 2.793, 19.708], [6.679, 6.662, 19.708], [0.904, 4.691, 19.714], [4.773, 0.822, 19.714], [4.513, 6.397, 20.305], [0.644, 2.528, 20.305]]}, "structure_relaxed_in_r2scan": {"lattice_angstrom": [[7.738, 0.0, 0.0], [0.0, 7.738, 0.0], [-1.224, 2.642, 35.822]], "species": ["Si", "Si", "Ni", "Ni", "Ni", "Ni", "Hf", "Hf", "Si", "Si", "Si", "Si", "Hf", "Hf", "Ni", "Ni", "Ni", "Ni", "P", "P", "P", "P", "Al", "Al", "Al", "Al", "P", "P", "P", "P", "Al", "Al", "Al", "Al", "P", "P", "P", "P", "Al", "Al", "Al", "Al", "P", "P", "P", "P", "Al", "Al", "Al", "Al", "P", "P", "P", "P", "Al", "Al", "Al", "Al", "P", "P", "P", "P", "Al", "Al", "Al", "Al", "P", "P", "P", "P", "Al", "Al", "Al", "Al", "P", "P", "P", "P", "Al", "Al", "Al", "Al", "P", "P", "P", "P", "Ni", "Ni", "Ni", "Ni", "Hf", "Hf", "Si", "Si", "Si", "Si", "Hf", "Hf", "Ni", "Ni", "Ni", "Ni", "Si", "Si", "Si", "Si", "Hf", "Hf", "Ni", "Ni", "Ni", "Ni", "Si", "Si", "Si", "Si", "Hf", "Hf", "Ni", "Ni", "Ni", "Ni", "Si", "Si"], "cartesian_positions_angstrom": [[1.486, 3.388, -14.437], [5.355, 7.258, -14.437], [3.195, 7.01, -13.743], [7.064, 3.141, -13.742], [5.115, 5.083, -13.752], [1.246, 1.214, -13.752], [0.255, 6.033, -13.791], [4.125, 2.164, -13.791], [6.767, 0.951, -13.263], [2.898, 4.82, -13.263], [6.331, 4.317, -11.994], [2.462, 0.448, -11.994], [1.24, 3.106, -11.762], [5.109, 6.976, -11.762], [0.237, 0.125, -11.541], [4.107, 3.995, -11.541], [5.971, 2.094, -11.386], [2.101, 5.964, -11.386], [3.778, 1.943, -10.709], [7.647, 5.813, -10.709], [3.882, 5.594, -10.028], [0.012, 1.725, -10.028], [5.721, 1.93, -8.916], [1.852, 5.799, -8.916], [5.907, 5.83, -8.888], [2.038, 1.961, -8.888], [1.941, 7.737, -7.552], [5.811, 3.868, -7.552], [5.795, 0.014, -7.52], [1.926, 3.883, -7.52], [3.874, 3.892, -6.168], [3.862, -0.022, -6.158], [-0.007, 3.847, -6.158], [0.005, 0.022, -6.168], [3.869, 5.804, -4.788], [3.869, 1.935, -4.788], [0.0, 5.804, -4.788], [0.0, 1.935, -4.788], [5.804, 1.935, -3.42], [5.804, 5.804, -3.42], [1.935, 1.935, -3.42], [1.935, 5.804, -3.42], [5.804, 3.869, -2.052], [5.804, 0.0, -2.052], [1.935, 3.869, -2.052], [1.935, 0.0, -2.052], [0.0, 0.0, -0.684], [0.0, 3.869, -0.684], [3.869, 0.0, -0.684], [3.869, 3.869, -0.684], [0.0, 1.935, 0.684], [0.0, 5.804, 0.684], [3.869, 1.935, 0.684], [3.869, 5.804, 0.684], [1.935, 5.804, 2.052], [1.935, 1.935, 2.052], [5.804, 5.804, 2.052], [5.804, 1.935, 2.052], [1.935, 0.0, 3.42], [1.935, 3.869, 3.42], [5.804, 0.0, 3.42], [5.804, 3.869, 3.42], [3.869, 3.869, 4.788], [3.869, 0.0, 4.788], [7.738, 3.869, 4.788], [7.738, 0.0, 4.788], [3.875, 5.802, 6.14], [3.867, 1.936, 6.182], [7.736, 5.805, 6.181], [7.744, 1.933, 6.139], [1.967, 5.81, 7.526], [5.838, 1.941, 7.526], [1.904, 1.93, 7.542], [5.774, 5.799, 7.542], [1.924, 3.88, 8.892], [5.793, 0.01, 8.892], [5.809, 3.861, 8.923], [1.941, 7.73, 8.924], [7.716, 7.632, 10.259], [3.847, 3.763, 10.259], [7.746, 3.956, 10.288], [3.878, 0.087, 10.289], [0.218, 1.922, 11.395], [4.087, 5.791, 11.395], [3.867, 2.026, 12.081], [-0.002, 5.895, 12.081], [7.586, 3.701, 12.756], [3.717, 7.57, 12.756], [5.685, 5.567, 12.911], [1.815, 1.698, 12.911], [2.707, 4.563, 13.132], [6.576, 0.694, 13.132], [5.364, 3.341, 13.363], [1.495, 7.211, 13.363], [4.861, 6.776, 14.633], [0.992, 2.907, 14.633], [3.649, 1.68, 15.161], [7.518, 5.549, 15.161], [4.599, 4.559, 15.121], [0.73, 0.69, 15.121], [6.54, 2.61, 15.112], [2.671, 6.48, 15.112], [2.424, 4.319, 15.807], [6.293, 0.45, 15.807], [5.929, 3.936, 16.872], [2.06, 0.067, 16.872], [0.809, 2.694, 17.465], [4.678, 6.563, 17.465], [5.674, 1.779, 17.491], [1.805, 5.648, 17.491], [3.767, 3.687, 17.466], [7.636, 7.556, 17.466], [7.358, 5.365, 17.982], [3.489, 1.495, 17.982], [3.089, 4.965, 19.209], [6.958, 1.096, 19.209], [5.759, 3.775, 19.726], [1.89, 7.644, 19.726], [2.805, 2.779, 19.699], [6.674, 6.649, 19.699], [0.898, 4.688, 19.725], [4.767, 0.818, 19.725], [4.516, 6.395, 20.319], [0.647, 2.526, 20.319]]}}, {"contact_face": "(001)", "contact_strains_percent": [3.9, 3.9], "area_angstrom2": 59.9, "formula": "Al32Hf12Ni24P36Si20", "electron_barrier_eV": 0.98, "hole_barrier_eV": 1.28, "interface_energy_J_per_m2": 0.88, "rough_electron_barriers_at_the_semiconductors_upper_and_lower_faces_from_the_field_in_its_middle_eV": [0.61, 1.35], "k_mesh": [4, 4, 1], "largest_force_eV_per_angstrom": 0.035, "relaxation_settled": true, "thickest_mixed_layer_angstrom": 0.0, "contact_atoms": 56, "contact_atoms_over_3.6_angstrom_from_the_semiconductors": 32, "structure_from_the_learned_potential": {"lattice_angstrom": [[7.738, 0.0, 0.0], [0.0, 7.738, 0.0], [0.019, 1.937, 36.303]], "species": ["Ni", "Ni", "Ni", "Ni", "Ni", "Ni", "Ni", "Ni", "Si", "Si", "Si", "Si", "Hf", "Hf", "Hf", "Hf", "P", "P", "P", "P", "Al", "Al", "Al", "Al", "P", "P", "P", "P", "Al", "Al", "Al", "Al", "P", "P", "P", "P", "Al", "Al", "Al", "Al", "P", "P", "P", "P", "Al", "Al", "Al", "Al", "P", "P", "P", "P", "Al", "Al", "Al", "Al", "P", "P", "P", "P", "Al", "Al", "Al", "Al", "P", "P", "P", "P", "Al", "Al", "Al", "Al", "P", "P", "P", "P", "Al", "Al", "Al", "Al", "P", "P", "P", "P", "Ni", "Ni", "Ni", "Ni", "Ni", "Ni", "Ni", "Ni", "Si", "Si", "Si", "Si", "Hf", "Hf", "Hf", "Hf", "Si", "Si", "Si", "Si", "Ni", "Ni", "Ni", "Ni", "Ni", "Ni", "Ni", "Ni", "Si", "Si", "Si", "Si", "Hf", "Hf", "Hf", "Hf", "Si", "Si", "Si", "Si"], "cartesian_positions_angstrom": [[3.863, 1.924, -14.254], [7.733, 1.924, -14.254], [3.863, 5.793, -14.254], [7.733, 5.793, -14.254], [5.79, 7.729, -14.219], [1.92, 7.729, -14.219], [5.79, 3.86, -14.219], [1.92, 3.86, -14.219], [5.798, 1.926, -12.987], [1.929, 1.926, -12.987], [5.798, 5.795, -12.988], [1.929, 5.796, -12.988], [7.73, 7.735, -12.108], [7.73, 3.866, -12.108], [3.861, 3.866, -12.108], [3.861, 7.735, -12.108], [3.87, 1.935, -10.3], [3.87, 5.804, -10.3], [7.74, 1.935, -10.3], [7.74, 5.804, -10.3], [5.805, 1.937, -8.925], [1.935, 1.937, -8.926], [5.805, 5.806, -8.925], [1.935, 5.806, -8.926], [5.805, 3.871, -7.532], [1.935, 0.001, -7.533], [5.805, 7.74, -7.533], [1.935, 3.871, -7.533], [3.871, 3.869, -6.167], [3.87, 0.001, -6.167], [0.001, 3.87, -6.167], [0.002, 0.0, -6.167], [3.869, 5.804, -4.788], [3.869, 1.935, -4.788], [0.0, 5.804, -4.788], [0.0, 1.935, -4.788], [5.804, 1.935, -3.42], [5.804, 5.804, -3.42], [1.935, 1.935, -3.42], [1.935, 5.804, -3.42], [5.804, 3.869, -2.052], [5.804, 0.0, -2.052], [1.935, 3.869, -2.052], [1.935, 0.0, -2.052], [0.0, 0.0, -0.684], [0.0, 3.869, -0.684], [3.869, 0.0, -0.684], [3.869, 3.869, -0.684], [0.0, 1.935, 0.684], [0.0, 5.804, 0.684], [3.869, 1.935, 0.684], [3.869, 5.804, 0.684], [1.935, 5.804, 2.052], [1.935, 1.935, 2.052], [5.804, 5.804, 2.052], [5.804, 1.935, 2.052], [1.935, 0.0, 3.42], [1.935, 3.869, 3.42], [5.804, 0.0, 3.42], [5.804, 3.869, 3.42], [3.869, 3.869, 4.788], [3.869, 0.0, 4.788], [7.738, 3.869, 4.788], [7.738, 0.0, 4.788], [3.869, 5.804, 6.164], [3.869, 1.934, 6.164], [7.738, 5.804, 6.164], [7.738, 1.934, 6.164], [5.804, 5.802, 7.528], [5.804, 1.933, 7.528], [1.934, 1.933, 7.527], [1.934, 5.802, 7.528], [1.934, 3.867, 8.902], [5.803, 3.867, 8.903], [1.934, 7.737, 8.902], [5.803, 7.737, 8.902], [3.869, 7.736, 10.248], [7.738, 3.867, 10.248], [3.869, 3.867, 10.248], [7.738, 7.736, 10.248], [0.007, 1.931, 11.685], [0.007, 5.8, 11.685], [3.877, 5.8, 11.685], [3.877, 1.931, 11.685], [0.007, 7.736, 12.825], [0.007, 3.866, 12.825], [3.877, 7.736, 12.825], [3.877, 3.866, 12.825], [1.941, 1.93, 12.849], [5.81, 1.93, 12.849], [5.81, 5.799, 12.849], [1.941, 5.799, 12.849], [1.942, 3.865, 13.995], [5.811, 3.864, 13.995], [1.942, 7.734, 13.995], [5.811, 7.734, 13.995], [0.007, 5.796, 15.123], [3.876, 5.796, 15.123], [3.876, 1.927, 15.123], [0.007, 1.927, 15.123], [1.942, 3.861, 16.287], [1.942, 7.73, 16.287], [5.811, 3.861, 16.287], [5.811, 7.73, 16.287], [0.007, 3.864, 17.449], [0.007, 7.733, 17.449], [3.876, 3.864, 17.449], [3.876, 7.733, 17.449], [1.943, 5.796, 17.449], [1.943, 1.927, 17.449], [5.812, 5.796, 17.449], [5.812, 1.927, 17.449], [0.008, 5.798, 18.605], [0.008, 1.929, 18.605], [3.878, 5.798, 18.605], [3.878, 1.929, 18.605], [5.811, 7.731, 19.759], [5.811, 3.862, 19.759], [1.942, 7.731, 19.759], [1.942, 3.862, 19.759], [0.005, 5.794, 20.91], [0.005, 1.925, 20.91], [3.874, 5.794, 20.91], [3.874, 1.925, 20.91]]}, "structure_relaxed_in_r2scan": {"lattice_angstrom": [[7.738, 0.0, 0.0], [0.0, 7.738, 0.0], [0.009, 1.934, 36.241]], "species": ["Ni", "Ni", "Ni", "Ni", "Ni", "Ni", "Ni", "Ni", "Si", "Si", "Si", "Si", "Hf", "Hf", "Hf", "Hf", "P", "P", "P", "P", "Al", "Al", "Al", "Al", "P", "P", "P", "P", "Al", "Al", "Al", "Al", "P", "P", "P", "P", "Al", "Al", "Al", "Al", "P", "P", "P", "P", "Al", "Al", "Al", "Al", "P", "P", "P", "P", "Al", "Al", "Al", "Al", "P", "P", "P", "P", "Al", "Al", "Al", "Al", "P", "P", "P", "P", "Al", "Al", "Al", "Al", "P", "P", "P", "P", "Al", "Al", "Al", "Al", "P", "P", "P", "P", "Ni", "Ni", "Ni", "Ni", "Ni", "Ni", "Ni", "Ni", "Si", "Si", "Si", "Si", "Hf", "Hf", "Hf", "Hf", "Si", "Si", "Si", "Si", "Ni", "Ni", "Ni", "Ni", "Ni", "Ni", "Ni", "Ni", "Si", "Si", "Si", "Si", "Hf", "Hf", "Hf", "Hf", "Si", "Si", "Si", "Si"], "cartesian_positions_angstrom": [[3.863, 1.932, -14.248], [7.732, 1.932, -14.248], [3.863, 5.801, -14.248], [7.732, 5.801, -14.248], [5.797, 7.736, -14.183], [1.928, 7.736, -14.183], [5.797, 3.866, -14.183], [1.928, 3.866, -14.183], [5.798, 1.932, -12.969], [1.928, 1.932, -12.969], [5.798, 5.801, -12.969], [1.928, 5.801, -12.969], [7.732, 7.736, -12.121], [7.732, 3.867, -12.121], [3.863, 3.867, -12.121], [3.863, 7.736, -12.121], [3.868, 1.933, -10.309], [3.868, 5.802, -10.309], [7.737, 1.933, -10.309], [7.737, 5.802, -10.309], [5.802, 1.933, -8.92], [1.933, 1.933, -8.92], [5.802, 5.802, -8.92], [1.933, 5.802, -8.92], [5.803, 3.867, -7.54], [1.934, -0.002, -7.54], [5.803, 7.737, -7.54], [1.934, 3.867, -7.54], [3.868, 3.869, -6.169], [3.868, -0.0, -6.169], [-0.001, 3.869, -6.169], [-0.001, -0.0, -6.169], [3.869, 5.804, -4.788], [3.869, 1.935, -4.788], [0.0, 5.804, -4.788], [0.0, 1.935, -4.788], [5.804, 1.935, -3.42], [5.804, 5.804, -3.42], [1.935, 1.935, -3.42], [1.935, 5.804, -3.42], [5.804, 3.869, -2.052], [5.804, 0.0, -2.052], [1.935, 3.869, -2.052], [1.935, 0.0, -2.052], [0.0, 0.0, -0.684], [0.0, 3.869, -0.684], [3.869, 0.0, -0.684], [3.869, 3.869, -0.684], [0.0, 1.935, 0.684], [0.0, 5.804, 0.684], [3.869, 1.935, 0.684], [3.869, 5.804, 0.684], [1.935, 5.804, 2.052], [1.935, 1.935, 2.052], [5.804, 5.804, 2.052], [5.804, 1.935, 2.052], [1.935, 0.0, 3.42], [1.935, 3.869, 3.42], [5.804, 0.0, 3.42], [5.804, 3.869, 3.42], [3.869, 3.869, 4.788], [3.869, 0.0, 4.788], [7.738, 3.869, 4.788], [7.738, 0.0, 4.788], [3.87, 5.803, 6.171], [3.87, 1.934, 6.171], [7.74, 5.803, 6.171], [7.74, 1.934, 6.171], [5.805, 5.803, 7.543], [5.805, 1.934, 7.543], [1.936, 1.934, 7.543], [1.936, 5.803, 7.543], [1.937, 3.868, 8.928], [5.806, 3.868, 8.928], [1.937, 7.738, 8.927], [5.806, 7.738, 8.927], [3.871, 7.738, 10.281], [7.74, 3.868, 10.281], [3.871, 3.868, 10.281], [7.74, 7.738, 10.281], [0.002, 1.934, 11.734], [0.002, 5.803, 11.734], [3.872, 5.803, 11.734], [3.872, 1.934, 11.734], [0.002, 7.737, 12.817], [0.002, 3.868, 12.817], [3.871, 7.737, 12.817], [3.871, 3.868, 12.817], [1.937, 1.933, 12.834], [5.806, 1.933, 12.834], [5.806, 5.802, 12.834], [1.937, 5.802, 12.834], [1.937, 3.867, 13.967], [5.806, 3.867, 13.967], [1.937, 7.736, 13.967], [5.806, 7.736, 13.967], [0.002, 5.801, 15.072], [3.872, 5.801, 15.072], [3.872, 1.932, 15.072], [0.002, 1.932, 15.072], [1.937, 3.866, 16.273], [1.937, 7.736, 16.273], [5.806, 3.866, 16.273], [5.806, 7.736, 16.273], [0.002, 3.866, 17.451], [0.002, 7.735, 17.451], [3.872, 3.866, 17.451], [3.872, 7.735, 17.451], [1.937, 5.801, 17.405], [1.937, 1.932, 17.405], [5.806, 5.801, 17.405], [5.806, 1.932, 17.405], [0.002, 5.801, 18.578], [0.002, 1.931, 18.578], [3.871, 5.801, 18.578], [3.871, 1.931, 18.578], [5.806, 7.735, 19.782], [5.806, 3.866, 19.782], [1.937, 7.735, 19.782], [1.937, 3.866, 19.782], [0.002, 5.8, 20.88], [0.002, 1.931, 20.88], [3.871, 5.8, 20.88], [3.871, 1.931, 20.88]]}}, {"contact_face": "(001)", "contact_strains_percent": [3.9, 3.9], "area_angstrom2": 74.9, "formula": "Al40Hf21Ni32P46Si30", "electron_barrier_eV": 0.54, "hole_barrier_eV": 1.72, "interface_energy_J_per_m2": 1.2, "rough_electron_barriers_at_the_semiconductors_upper_and_lower_faces_from_the_field_in_its_middle_eV": [0.6, 0.48], "k_mesh": [4, 4, 1], "largest_force_eV_per_angstrom": 0.084, "relaxation_settled": true, "thickest_mixed_layer_angstrom": 0.0, "contact_atoms": 83, "contact_atoms_over_3.6_angstrom_from_the_semiconductors": 62, "structure_from_the_learned_potential": {"lattice_angstrom": [[3.869, 7.738, 0.0], [-7.738, 3.869, 0.0], [2.859, -1.338, 39.482]], "species": ["Ni", "Ni", "Ni", "Ni", "Ni", "Ni", "Ni", "Ni", "Ni", "Ni", "Si", "Si", "Si", "Si", "Si", "Hf", "Hf", "Hf", "Hf", "Hf", "Ni", "P", "P", "Hf", "P", "P", "P", "Al", "Al", "Al", "Al", "Al", "P", "P", "P", "P", "P", "Al", "Al", "Al", "Al", "Al", "P", "P", "P", "P", "P", "Al", "Al", "Al", "Al", "Al", "P", "P", "P", "P", "P", "Al", "Al", "Al", "Al", "Al", "P", "P", "P", "P", "P", "Al", "Al", "Al", "Al", "Al", "P", "P", "P", "P", "P", "Al", "Al", "Al", "Al", "Al", "P", "P", "P", "P", "P", "Al", "Al", "Al", "Al", "Al", "P", "P", "P", "P", "P", "Al", "Al", "Al", "Al", "Al", "P", "P", "P", "P", "P", "P", "Ni", "Hf", "Hf", "Hf", "Hf", "Hf", "Si", "Si", "Si", "Si", "Si", "Ni", "Ni", "Ni", "Ni", "Ni", "Ni", "Ni", "Ni", "Ni", "Ni", "Si", "Si", "Si", "Si", "Si", "Hf", "Hf", "Hf", "Hf", "Hf", "Si", "Si", "Si", "Si", "Si", "Ni", "Ni", "Ni", "Ni", "Ni", "Ni", "Ni", "Ni", "Ni", "Ni", "Si", "Si", "Si", "Si", "Si", "Hf", "Hf", "Hf", "Hf", "Hf", "Si", "Si", "Si", "Si", "Si"], "cartesian_positions_angstrom": [[-5.282, 4.979, -14.54], [-4.842, 7.698, -14.514], [-1.769, 9.993, -14.503], [0.548, 6.894, -14.423], [-2.124, 7.28, -14.509], [-2.911, 1.844, -14.451], [-2.531, 4.569, -14.532], [-4.467, 10.382, -14.422], [0.171, 4.172, -14.423], [-0.232, 1.461, -14.401], [-4.124, 3.434, -13.299], [-1.003, 5.718, -13.162], [-3.243, 8.853, -13.156], [1.343, 2.637, -13.151], [2.09, 8.035, -13.097], [-3.724, 6.122, -12.582], [1.789, 5.324, -12.435], [-0.524, 8.472, -12.375], [-1.405, 2.984, -12.393], [-6.849, 3.86, -12.282], [-4.101, 3.67, -11.151], [0.044, 5.974, -10.531], [-3.988, 9.736, -10.477], [1.981, 7.825, -10.469], [-0.034, 1.936, -10.353], [-3.874, 5.637, -10.146], [-3.781, 1.853, -10.098], [-1.855, 5.836, -9.009], [-2.028, 9.662, -8.992], [-5.844, 5.763, -8.938], [-1.821, 2.101, -8.687], [1.908, 5.648, -8.865], [1.944, 7.722, -7.542], [-1.932, 7.744, -7.591], [-5.864, 3.834, -7.566], [-1.892, 4.018, -7.453], [-5.806, 7.659, -7.496], [-0.02, 7.747, -6.179], [-3.915, 3.875, -6.167], [-3.833, 7.73, -6.159], [0.002, -0.012, -6.147], [0.023, 3.876, -6.1], [0.0, 9.673, -4.788], [-3.869, 5.804, -4.788], [-3.869, 9.673, -4.788], [0.0, 1.935, -4.788], [0.0, 5.804, -4.788], [1.935, 5.804, -3.42], [-1.935, 1.935, -3.42], [-1.935, 5.804, -3.42], [-1.935, 9.673, -3.42], [-5.804, 5.804, -3.42], [1.935, 7.738, -2.052], [-1.935, 3.869, -2.052], [-1.935, 7.738, -2.052], [-5.804, 3.869, -2.052], [1.935, 3.869, -2.052], [-3.869, 7.738, -0.684], [0.0, 0.0, -0.684], [0.0, 3.869, -0.684], [0.0, 7.738, -0.684], [-3.869, 3.869, -0.684], [-3.869, 9.673, 0.684], [0.0, 1.935, 0.684], [0.0, 5.804, 0.684], [-3.869, 1.935, 0.684], [-3.869, 5.804, 0.684], [-1.935, 5.804, 2.052], [-1.935, 9.673, 2.052], [-5.804, 5.804, 2.052], [1.935, 5.804, 2.052], [-1.935, 1.935, 2.052], [-1.935, 7.738, 3.42], [-5.804, 3.869, 3.42], [1.935, 3.869, 3.42], [1.935, 7.738, 3.42], [-1.935, 3.869, 3.42], [0.0, 3.869, 4.788], [0.0, 7.738, 4.788], [-3.869, 3.869, 4.788], [-3.869, 7.738, 4.788], [0.0, 0.0, 4.788], [-0.027, 5.8, 6.162], [-3.858, 1.938, 6.147], [-3.866, 5.81, 6.186], [-3.874, 9.669, 6.166], [0.017, 1.931, 6.169], [-1.918, 9.636, 7.498], [1.907, 5.828, 7.504], [-1.924, 1.958, 7.509], [-5.799, 5.788, 7.552], [-1.938, 5.806, 7.565], [1.916, 3.902, 8.877], [-5.811, 3.79, 8.894], [1.892, 7.778, 8.881], [-1.975, 3.858, 8.946], [-1.82, 7.751, 8.947], [-3.83, 7.791, 10.145], [-3.916, 11.485, 10.202], [-0.015, 3.964, 10.259], [-3.927, 3.666, 10.313], [0.094, 7.795, 10.44], [-3.891, 5.765, 11.374], [-0.046, 1.897, 11.467], [-3.874, 9.588, 11.626], [0.17, 5.823, 11.795], [-3.778, 2.016, 12.151], [-5.823, 6.189, 12.335], [2.11, 6.819, 12.389], [1.952, 4.566, 13.682], [-0.368, 7.515, 13.703], [-1.385, 2.06, 13.732], [-2.81, 10.492, 13.757], [-3.523, 5.166, 13.848], [-0.863, 4.732, 14.396], [-3.129, 7.849, 14.439], [-6.227, 5.591, 14.538], [2.247, 7.183, 14.56], [-3.966, 2.464, 14.588], [0.319, 3.248, 15.703], [0.672, 5.924, 15.726], [-0.035, 0.558, 15.725], [-1.975, 6.305, 15.743], [-4.308, 9.431, 15.762], [-5.102, 4.044, 15.762], [-1.634, 9.018, 15.772], [-4.686, 6.741, 15.782], [1.077, 8.67, 15.837], [-2.393, 3.614, 15.841], [-1.187, 2.078, 16.944], [-3.542, 5.19, 16.95], [1.854, 4.404, 16.921], [-0.46, 7.471, 16.951], [-2.77, 10.603, 16.934], [-6.25, 5.563, 18.079], [-0.838, 4.779, 18.076], [-3.156, 7.886, 18.066], [2.255, 7.102, 18.06], [-3.94, 2.458, 18.083], [-1.216, 2.076, 19.244], [-3.547, 5.178, 19.245], [1.866, 4.397, 19.226], [-0.454, 7.487, 19.25], [-2.779, 10.595, 19.233], [0.331, 3.235, 20.401], [-2.006, 6.337, 20.403], [-4.322, 9.425, 20.38], [1.099, 8.653, 20.39], [-5.098, 4.013, 20.385], [-0.058, 0.531, 20.396], [-2.385, 3.625, 20.39], [-4.708, 6.727, 20.394], [0.716, 5.943, 20.393], [-1.62, 9.043, 20.384], [-6.247, 5.554, 21.552], [-0.835, 4.786, 21.537], [-3.163, 7.891, 21.554], [2.264, 7.104, 21.542], [-3.94, 2.466, 21.535], [-3.551, 5.188, 22.713], [1.882, 4.388, 22.71], [-0.457, 7.493, 22.698], [-2.774, 10.582, 22.711], [-1.23, 2.068, 22.713], [-6.236, 5.532, 23.855], [-0.835, 4.793, 23.832], [-3.176, 7.906, 23.859], [2.277, 7.104, 23.841], [-3.974, 2.461, 23.837]]}, "structure_relaxed_in_r2scan": {"lattice_angstrom": [[3.869, 7.738, 0.0], [-7.738, 3.869, 0.0], [2.894, -1.333, 39.472]], "species": ["Ni", "Ni", "Ni", "Ni", "Ni", "Ni", "Ni", "Ni", "Ni", "Ni", "Si", "Si", "Si", "Si", "Si", "Hf", "Hf", "Hf", "Hf", "Hf", "Ni", "P", "P", "Hf", "P", "P", "P", "Al", "Al", "Al", "Al", "Al", "P", "P", "P", "P", "P", "Al", "Al", "Al", "Al", "Al", "P", "P", "P", "P", "P", "Al", "Al", "Al", "Al", "Al", "P", "P", "P", "P", "P", "Al", "Al", "Al", "Al", "Al", "P", "P", "P", "P", "P", "Al", "Al", "Al", "Al", "Al", "P", "P", "P", "P", "P", "Al", "Al", "Al", "Al", "Al", "P", "P", "P", "P", "P", "Al", "Al", "Al", "Al", "Al", "P", "P", "P", "P", "P", "Al", "Al", "Al", "Al", "Al", "P", "P", "P", "P", "P", "P", "Ni", "Hf", "Hf", "Hf", "Hf", "Hf", "Si", "Si", "Si", "Si", "Si", "Ni", "Ni", "Ni", "Ni", "Ni", "Ni", "Ni", "Ni", "Ni", "Ni", "Si", "Si", "Si", "Si", "Si", "Hf", "Hf", "Hf", "Hf", "Hf", "Si", "Si", "Si", "Si", "Si", "Ni", "Ni", "Ni", "Ni", "Ni", "Ni", "Ni", "Ni", "Ni", "Ni", "Si", "Si", "Si", "Si", "Si", "Hf", "Hf", "Hf", "Hf", "Hf", "Si", "Si", "Si", "Si", "Si"], "cartesian_positions_angstrom": [[-5.32, 4.972, -14.569], [-4.862, 7.697, -14.503], [-1.806, 9.987, -14.504], [0.5, 6.867, -14.414], [-2.149, 7.264, -14.516], [-2.952, 1.863, -14.447], [-2.57, 4.556, -14.511], [-4.472, 10.347, -14.423], [0.141, 4.171, -14.389], [-0.24, 1.476, -14.389], [-4.184, 3.438, -13.296], [-1.058, 5.712, -13.187], [-3.264, 8.813, -13.186], [1.339, 2.639, -13.163], [2.071, 8.019, -13.167], [-3.752, 6.106, -12.578], [1.746, 5.336, -12.454], [-0.548, 8.455, -12.396], [-1.464, 2.954, -12.423], [-6.872, 3.839, -12.347], [-4.124, 3.676, -11.114], [0.111, 5.954, -10.457], [-3.972, 9.734, -10.486], [2.001, 7.825, -10.501], [-0.05, 1.949, -10.367], [-3.837, 5.642, -10.138], [-3.754, 1.841, -10.123], [-1.821, 5.841, -9.002], [-2.02, 9.675, -9.005], [-5.846, 5.774, -8.964], [-1.82, 2.075, -8.662], [1.943, 5.668, -8.847], [1.957, 7.717, -7.506], [-1.926, 7.757, -7.59], [-5.852, 3.846, -7.573], [-1.886, 4.014, -7.458], [-5.793, 7.66, -7.505], [-0.016, 7.749, -6.181], [-3.905, 3.876, -6.182], [-3.829, 7.729, -6.17], [0.017, -0.009, -6.15], [0.03, 3.874, -6.115], [0.0, 9.673, -4.788], [-3.869, 5.804, -4.788], [-3.869, 9.673, -4.788], [0.0, 1.935, -4.788], [0.0, 5.804, -4.788], [1.935, 5.804, -3.42], [-1.935, 1.935, -3.42], [-1.935, 5.804, -3.42], [-1.935, 9.673, -3.42], [-5.804, 5.804, -3.42], [1.935, 7.738, -2.052], [-1.935, 3.869, -2.052], [-1.935, 7.738, -2.052], [-5.804, 3.869, -2.052], [1.935, 3.869, -2.052], [-3.869, 7.738, -0.684], [0.0, 0.0, -0.684], [0.0, 3.869, -0.684], [0.0, 7.738, -0.684], [-3.869, 3.869, -0.684], [-3.869, 9.673, 0.684], [0.0, 1.935, 0.684], [0.0, 5.804, 0.684], [-3.869, 1.935, 0.684], [-3.869, 5.804, 0.684], [-1.935, 5.804, 2.052], [-1.935, 9.673, 2.052], [-5.804, 5.804, 2.052], [1.935, 5.804, 2.052], [-1.935, 1.935, 2.052], [-1.935, 7.738, 3.42], [-5.804, 3.869, 3.42], [1.935, 3.869, 3.42], [1.935, 7.738, 3.42], [-1.935, 3.869, 3.42], [0.0, 3.869, 4.788], [0.0, 7.738, 4.788], [-3.869, 3.869, 4.788], [-3.869, 7.738, 4.788], [0.0, 0.0, 4.788], [-0.03, 5.8, 6.156], [-3.864, 1.938, 6.14], [-3.865, 5.812, 6.179], [-3.875, 9.67, 6.166], [0.011, 1.931, 6.164], [-1.917, 9.63, 7.519], [1.9, 5.828, 7.514], [-1.935, 1.957, 7.515], [-5.8, 5.79, 7.556], [-1.941, 5.816, 7.577], [1.911, 3.901, 8.876], [-5.816, 3.798, 8.89], [1.861, 7.78, 8.884], [-1.988, 3.859, 8.934], [-1.808, 7.748, 8.969], [-3.835, 7.802, 10.154], [-3.934, 11.492, 10.187], [-0.029, 3.966, 10.258], [-3.93, 3.68, 10.32], [0.096, 7.768, 10.51], [-3.896, 5.774, 11.362], [-0.047, 1.902, 11.424], [-3.875, 9.616, 11.605], [0.157, 5.76, 11.835], [-3.802, 2.038, 12.148], [-5.836, 6.198, 12.323], [2.072, 6.822, 12.337], [1.95, 4.556, 13.69], [-0.37, 7.522, 13.716], [-1.372, 2.049, 13.708], [-2.787, 10.438, 13.736], [-3.524, 5.153, 13.834], [-0.856, 4.719, 14.382], [-3.125, 7.84, 14.458], [-6.225, 5.571, 14.528], [2.252, 7.17, 14.533], [-3.951, 2.48, 14.623], [0.331, 3.242, 15.684], [0.678, 5.913, 15.716], [-0.034, 0.548, 15.697], [-1.955, 6.284, 15.7], [-4.309, 9.437, 15.748], [-5.104, 4.051, 15.785], [-1.624, 9.022, 15.793], [-4.698, 6.728, 15.781], [1.085, 8.661, 15.816], [-2.37, 3.623, 15.832], [-1.184, 2.072, 16.919], [-3.525, 5.187, 16.935], [1.858, 4.403, 16.914], [-0.45, 7.462, 16.929], [-2.776, 10.603, 16.928], [-6.246, 5.563, 18.075], [-0.824, 4.777, 18.048], [-3.159, 7.884, 18.036], [2.264, 7.095, 18.045], [-3.936, 2.458, 18.087], [-1.214, 2.075, 19.224], [-3.531, 5.171, 19.234], [1.871, 4.396, 19.216], [-0.45, 7.483, 19.229], [-2.78, 10.597, 19.227], [0.334, 3.232, 20.389], [-1.999, 6.34, 20.398], [-4.318, 9.418, 20.379], [1.099, 8.652, 20.382], [-5.095, 4.018, 20.379], [-0.055, 0.537, 20.39], [-2.384, 3.614, 20.39], [-4.703, 6.721, 20.38], [0.721, 5.942, 20.382], [-1.619, 9.036, 20.374], [-6.246, 5.559, 21.559], [-0.831, 4.784, 21.531], [-3.162, 7.883, 21.565], [2.268, 7.103, 21.539], [-3.944, 2.463, 21.533], [-3.554, 5.183, 22.721], [1.883, 4.384, 22.716], [-0.454, 7.496, 22.697], [-2.774, 10.587, 22.725], [-1.217, 2.07, 22.707], [-6.225, 5.541, 23.858], [-0.831, 4.79, 23.832], [-3.172, 7.896, 23.864], [2.284, 7.105, 23.842], [-3.974, 2.459, 23.83]]}}], "notes_on_the_results": {"notes": ["in cells 1, 2 and 3 the two interfaces together are rich in the semiconductor's anions, as the search could choose among a face's endings and add atoms; a real contact with fewer to draw on could have another barrier", "the search could add or remove atoms at the chemical potentials given, as if from a reservoir, and the interface energy includes what that gained; had the two crystals been their only source, with pure elements left over, the same cells would give 2.21 J/m², or less if those elements reacted in turn"]}, "run_times": ["structure search with the learned potential PET-MAD, 5 runs (124 to 169 atoms): 560 to 1,035 s each on 16 vCPUs (AMD EPYC).", "r²SCAN relaxation in our DFT code, 3 runs (124 to 169 atoms): 136 to 224 s each on 16 vCPUs (AMD EPYC, Intel Xeon).", "r²SCAN single point in our DFT code (124 atoms): 1,024 s on 16 vCPUs (Intel Xeon).", "r²SCAN single point in our DFT code, 2 runs (124 to 169 atoms): 152 to 320 s each on 16 vCPUs (AMD EPYC)."]}